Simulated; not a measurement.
{"formula": "Mn2VAl", "space_group": "Fm-3m", "property": "relaxed structure and ground state", "method": {"name": "r²SCAN+D4", "program": "dft", "in_general": "The crystal is relaxed with density functional theory in a plane-wave PAW code, using r²SCAN+D4, with spin. That is r²SCAN, a meta-GGA functional, with the D4 correction for dispersion forces. DFT starts from a learned potential's guess (PET-MAD or PET-OMat) where that lies near the starting structure, and from the starting structure too where the guess goes far. A few collinear magnetic orders are tried wherever a moment survives, and the relaxation keeps the starting symmetry unless such an order lowers it. All this is at 0 K, for perfectly ordered crystals, without zero-point energy, spin–orbit coupling or a Hubbard U. D4 adds an attraction between pairs of atoms, whose strength goes by their elements, their numbers of neighbours and their estimated charges, and a term for triples. For many elements the pairs' strength can change abruptly with the number of neighbours, which put steps of up to 40 meV per atom in the energies of their measured crystals as we scaled the cells. Such steps turned up with Be, Na, Mg, K, Ca, Cr, Mn, Fe, Co, Ni, Rb, Sr, Tc, Ru, Pd, In, Sn, Cs, Ba, Eu, Re, Os, Tl and Pb, though seldom with some of them. Smaller ones, of up to about 7 meV per atom, also turned up with some of the other elements, most often Mo and W.", "caveats": ["In our tests, without D4, r²SCAN made most magnetic metals' net moments too large, a few by over half. A weak moment can be several times too large, and even a large one may not be real."]}, "notes": ["In our tests, without D4, r²SCAN made most magnetic metals' net moments too large, a few by over half. A weak moment can be several times too large, and even a large one may not be real.", "The dispersion term of r²SCAN+D4 can change abruptly with an atom's number of neighbours. As we scaled measured crystals' cells, this put steps of up to 36 meV per atom in the energies of some with Mn. We didn't check this crystal or its elements' references for such a step. One could make its cell and energy wrong."], "structure": {"cell": {"a": 6.033}, "sites": [["Mn", "8c", 0.25, 0.25, 0.25], ["V", "4a", 0, 0, 0], ["Al", "4b", 0.5, 0.5, 0.5]], "relaxed_in": "r²SCAN+D4", "starting_structure": "a calculated one from the Materials Project", "before_relaxation": {"space_group": "Fm-3m", "cell": {"a": 6.061}, "sites": [["Mn", "8c", 0.25, 0.25, 0.25], ["V", "4a", 0, 0, 0], ["Al", "4b", 0.5, 0.5, 0.5]]}}, "values": {"volume_Å3_per_atom": 13.72, "density_g_per_cm3": 5.68, "formation_energy_eV_per_atom": -0.365, "band_gap_eV": 0.0, "magnetic_order": "ferrimagnetic", "net_spin_moment_μB_per_formula_unit": 4.16, "largest_atomic_spin_moment_μB": 3.26}, "notes_on_the_results": {"notes": ["Relaxed Mn₂VAl: space group Fm-3m, 4 atoms in the primitive cell, 13.72 Å³ per atom, 5.68 g/cm³", "Neighbours: Mn has 4 Al at 2.61 Å, 4 V at 2.61 Å and 6 Mn at 3.02 Å. V has 8 Mn at 2.61 Å and 6 Al at 3.02 Å. Al has 8 Mn at 2.61 Å and 6 V at 3.02 Å.", "Formation energy: −0.365 eV per atom, from antiferromagnetic δ-Mn (space group Im-3m, not its usual form), bcc V (space group Im-3m) and fcc Al (space group Fm-3m).", "Magnetism: ferrimagnetic, with a net moment of 4.16 μB per formula unit (μ₀M = 0.884 T). Spins are opposed in all of the Mn–V pairs at 2.61 Å and in none of the Mn–Mn pairs at 3.02 Å. The moments within atomic spheres, whose radii are about 0.4 of each atom's shortest bond and so grow with it, are Mn 3.26, V −1.99, Al −0.05 μB.", "This is the lowest state found from eight collinear starts. On the structure relaxed from parallel spins, rougher runs with fewer k-points give the states these energies in meV per Mn or V atom, by the share of pairs that are opposed: this order (all of Mn–V at 2.61 Å and none of Mn–Mn at 3.02 Å), 0; 3/4 of Mn–V at 2.61 Å and half of Mn–Mn at 3.02 Å (1.5 μB on V), +193; 3/4 of Mn–V at 2.61 Å and half of Mn–Mn at 3.02 Å (1.4 μB on V), +193. Some spins of a parallel start turned over by themselves, so there is no relaxed parallel state to compare with. The list leaves out further states, from +272 up.", "Band gap (r²SCAN+D4): none, so it is a metal. The density of states at the Fermi level, averaged over about 0.1 eV, is 0.41 per eV per atom. Its spin polarisation is 15%, in favour of the majority spin."]}, "run_times": {"this_calculation": ["r²SCAN+D4 single point, 2 runs (spin-polarised): 10 s (8 atoms, 256 k-points, light settings) and 19 s (4 atoms, 6×6×6 k-mesh) on 4 vCPUs.", "r²SCAN+D4 relaxation (4 atoms, 9×9×9 k-mesh, spin-polarised, 7 steps): 10 s on 4 vCPUs (AMD EPYC).", "r²SCAN+D4 relaxation, 2 runs (spin-polarised): 7 s (8 atoms, 392 k-points, 6 steps) and 12 s (4 atoms, 16×16×16 k-mesh, 5 steps) on 16 vCPUs (AMD EPYC).", "r²SCAN+D4 single point, 8 runs (spin-polarised): from 5 s (4 atoms, 8×8×8 k-mesh, light settings) to 16 s (8 atoms, 864 k-points) on 4 vCPUs, summing to 61 s.", "r²SCAN+D4 single point with band energies (4 atoms, 16×16×16 k-mesh, bands at 145 k-points, spin-polarised): 13 s on 4 vCPUs (Intel Xeon).", "Together these used 13 vCPU-minutes."]}}